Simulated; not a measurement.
{"formula": "La2Sn5Ge", "space_group": "I4mm", "property": "electric field gradients and quadrupole couplings", "method": {"name": "r²SCAN", "program": "dft", "known_error": "In our tests on 74 crystals, 83 quadrupole couplings of various elements lay typically 10% from the measured ones, and within 25% four times in five, though small ones can be far off."}, "notes": ["The gradients are for atoms at rest. Vzz is the tensor's principal value of largest size. A coupling is the size of eQVzz/h, for the isotope's tabulated quadrupole moment Q (Stone, IAEA, INDC(NDS)-0833, 2021). A site's number counts its element's sites in the structure's order.", "Spin–orbit coupling is left out, which can move the gradients at and beside Sn. In our tests it moved some heavy elements' by next to nothing, and Bi's in Bi₂Se₃ by over half.", "The remaining notes are on the crystal's structure and ground state.", "r²SCAN puts grey tin, the reference for Sn, about 0.1 eV per atom too far below white tin, the metal (against the real difference in Mehl et al., arXiv:2010.07168). So a metal's formation energy can be about 0.1 eV too high for each Sn atom, as our fit to measured intermetallics also finds, with a wide scatter. That changes its energy above the hull only where elemental Sn is a competing phase."], "caution": "Some of these results are doubtful; see the notes after them.", "structure": {"cell": {"a": 6.66, "c": 9.773}, "sites": [["La", "4b", 0, 0.5, 0], ["Sn", "2a", 0, 0, -0.0026], ["Sn", "8c", 0.2409, 0.2409, 0.7502], ["Ge", "2a", 0, 0, 0.5441]], "relaxed_in": "r²SCAN", "starting_structure": "a calculated one from the Alexandria database"}, "values": {"sites": {"La": {"Vzz_1e21_V_per_m2": -2.06, "asymmetry": 0.06, "Vzz_axis": "at right angles to c (towards a neighbouring Sn)", "isotope": "139La", "quadrupole_coupling_size_MHz": 10.2, "highest_NQR_line_MHz": 2.19}, "Sn1": {"Vzz_1e21_V_per_m2": 18.7, "asymmetry": 0.0}, "Sn2": {"Vzz_1e21_V_per_m2": 14.9, "asymmetry": 0.11}, "Ge": {"Vzz_1e21_V_per_m2": 6.28, "asymmetry": 0.0, "isotope": "73Ge", "quadrupole_coupling_size_MHz": 29.8, "highest_NQR_line_MHz": 4.96}}}, "ground_state": {"method": "r²SCAN", "program": "dft", "energy_above_hull_meV_per_atom": 39, "magnetic_order": "none"}, "notes_on_the_results": {"notes": ["Among the atoms of La, Vzz lies along 2 different directions.", "At Sn1, Sn2 and Ge, a coarser mesh of k-points may change the gradient by up to a quarter, or by 0.04 × 10²¹ V/m² where it is small."]}, "run_times": {"this_property": ["r²SCAN single point with electric field gradients (8 atoms, 2,025 k-points): 27 s on 16 vCPUs (AMD EPYC).", "r²SCAN single point with electric field gradients (8 atoms, 10×10×10 k-mesh): 47 s on 4 vCPUs (AMD EPYC).", "Together these used 10 vCPU-minutes."]}}